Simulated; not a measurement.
{"formula": "Cs5SbSe4Br2", "space_group": "Amm2", "property": "electric field gradients and quadrupole couplings", "method": {"name": "r²SCAN+rVV10", "program": "dft", "known_error": "In our tests on 74 crystals, 83 quadrupole couplings of various elements lay typically 10% from the measured ones, and within 25% four times in five, though small ones can be far off."}, "notes": ["The gradients are for atoms at rest. Vzz is the tensor's principal value of largest size. A coupling is the size of eQVzz/h, for the isotope's tabulated quadrupole moment Q (Stone, IAEA, INDC(NDS)-0833, 2021). A site's number counts its element's sites in the structure's order.", "Spin–orbit coupling is left out, which can move the gradients at and beside Sb. In our tests it moved some heavy elements' by next to nothing, and Bi's in Bi₂Se₃ by over half.", "The remaining notes are on the crystal's structure and ground state.", "The gap in r²SCAN+rVV10 is typically 20 to 30% too narrow, by our tests."], "caution": "Some of these results are doubtful; see the notes after them.", "values": {"sites": {"Cs1": {"Vzz_1e21_V_per_m2": -4.0, "asymmetry": 0.85, "isotope": "133Cs", "quadrupole_coupling_size_MHz": 0.332, "highest_NQR_line_MHz": 0.066}, "Cs2": {"Vzz_1e21_V_per_m2": 8.35, "asymmetry": 0.62, "isotope": "133Cs", "quadrupole_coupling_size_MHz": 0.693, "highest_NQR_line_MHz": 0.142}, "Sb": {"Vzz_1e21_V_per_m2": 2.29, "asymmetry": 0.32, "isotope": "121Sb", "quadrupole_coupling_size_MHz": 30.1, "highest_NQR_line_MHz": 8.84}, "Se1": {"Vzz_1e21_V_per_m2": 45.0, "asymmetry": 0.03}, "Se2": {"Vzz_1e21_V_per_m2": 46.5, "asymmetry": 0.05}, "Br": {"Vzz_1e21_V_per_m2": -3.07, "asymmetry": 0.06, "Vzz_axis": "along c", "isotope": "79Br", "quadrupole_coupling_size_MHz": 22.9, "highest_NQR_line_MHz": 11.5}}}, "structure": {"cell": {"a": 10.875, "b": 11.534, "c": 8.524}, "sites": [["Cs", "2a", 0, 0, 0], ["Cs", "8f", 0.2599, 0.1882, 0.4893], ["Sb", "2b", 0.5, 0, 0.9602], ["Se", "4c", 0.3122, 0, 0.1274], ["Se", "4e", 0.5, 0.1721, 0.786], ["Br", "4d", 0, 0.2411, 0.7407]], "relaxed_in": "r²SCAN+rVV10", "starting_structure": "a calculated one from the Alexandria database"}, "ground_state": {"method": "r²SCAN+rVV10", "program": "dft", "energy_above_hull_meV_per_atom": 75, "magnetic_order": "none"}, "notes_on_the_results": {"notes": ["Among the atoms of Br, Vzz lies along 2 different directions.", "By Löwdin's projections, Br's p orbital along the axis of Vzz holds 1.82 electrons, and the two across it 1.82 each on average. These counts move charge from anions to cations, so they compare only between sites with like neighbours, and to about 0.03 electron. In our tests an imbalance of under 0.2 electron followed the gradient poorly.", "Where the asymmetry is near 1, Vzz's sign and axis say little."]}, "run_times": {"this_property": ["r²SCAN+rVV10 single point with electric field gradients (12 atoms, 96 k-points): 72 s on 4 vCPUs (Intel Xeon).", "r²SCAN+rVV10 single point (12 atoms, 96 k-points): 1.7 min on 4 vCPUs (Intel Xeon).", "Together these used 11 vCPU-minutes."]}}